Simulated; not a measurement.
{"step": "Rh(CH2CHCH2)2* → Rh(CH2CHCH2)(CH2CHCH)* + H*", "face": "Rh(100)", "about": "Part of a network of reactions for the thermal atomic layer deposition of Rh on itself. The slab was cut from the crystal at rev-vdW-DF2's lattice (a = 3.811 Å), and is 7.6 Å thick, with its lowest 60% of atoms held. In rev-vdW-DF2 its surface energy is 14% above that of the lowest face that was tried, (111). In rev-vdW-DF2's tests of this slab with Cl, CO and an adatom, a finer k-mesh than the energies' moved an energy of adsorption by up to 0.01 eV (0.6%), a wider cell (where the site was the same) by 0.007 eV (0.4%), and more held layers by 0.02 eV (1.1%), where the percentages are of those energies' mean size.", "method": "Plane-wave PAW DFT in our DFT code. rev-vdW-DF2 made the structures and vibrations, from starts that learned potentials proposed, and r²SCAN+rVV10, optB88-vdW and RPBE are single points on those structures. optB88-vdW is close kin to rev-vdW-DF2, so their agreement shows little, and RPBE has no dispersion, so it binds large fragments too weakly. A star marks what is adsorbed. Each fragment is alone in its cell on a clean face, where a film that grows is crowded and rough. Energies are electronic, with no zero-point energy unless they say so. The slab is Rh80, with its lowest 48 atoms held, in a cell of 1.16 nm² by 25 Å, with a dipole correction. Its k-mesh is 2×2 shifted for structures and 3×3 for energies, which are extrapolated from a Gaussian smearing of 0.2 eV. Each energy had a search for lower electronic states. rev-vdW-DF2's also tested for a magnet, and the other methods have spin only where it found one. Wavenumbers are with the slab held still, so by the reduced mass the stretch of a bond to one of its atoms is too low, by up to about half where that atom is much the lighter. Reactants and products are each at their lowest found, and apart, from runs that aren't among those timed here. Atoms count as bonded within 1.22 times the sum of their covalent radii plus 0.1 Å, and hollows of different stacking aren't told apart.", "search": "The learned potential PET-MAD began 18 scans and 40 guesses with the bonds half made, and refined the lowest, which it also tried at 24 other places. Another learned potential climbed from 32 copies of the lowest tops. DFT tried 4 of the lowest paths, and a lower one may exist. Moves between sites and conformers are taken to be faster than the step. One calculator jumped between all these structures, which is the likely cause of any warning on its trajectory's energy.", "known_errors": ["Against 15 barriers of small molecules on Ru, Rh, Ir and NiAl, derived from measurements (three are those of functionals that match molecular beams, one of them RPBE), the mean absolute error was 0.41 eV (46% of the mean size) in rev-vdW-DF2, 0.50 (55%) in r²SCAN+rVV10, 0.35 (39%) in optB88-vdW and 0.16 (18%) in RPBE. On average rev-vdW-DF2 put the 7 from the gas 0.56 eV (77%) too low, the 5 splittings on the surface 0.29 eV (31%) too low and the 3 recombinations 0.28 eV (22%) too high. In rev-vdW-DF2, 29 differences between them of over 0.2 eV (0.87 on average) were 58% off, and 86% had the right sign. So rev-vdW-DF2 missed our pass mark (0.2 eV and 25%, with differences under 50% off and 85% right in sign). RPBE met it. Trends between faces are barely tested. No measured case had a halogen, a precursor or a large ligand, or was on Mo or a silicide.", "In all 26 whole reactions that were checked against tabulated enthalpies (of metal halides, carbonyls and RuO₄), all four methods put the way from the gaseous precursor to the film too far uphill, by a mean 1.6 to 1.9 eV a molecule (47% to 57% of the mean size). Their spread doesn't show this error, and how it's shared among the steps is unknown.", "A random 162 steps were searched again on PET-MAD alone, about three times as hard and from another seed. In rev-vdW-DF2 its top was over 0.1 eV lower (about 14% of a typical barrier) in 24, and that much higher in 11. Only 10 of the lower ones were converged saddles that lead to the products, and those were at most 0.5 eV lower.", "As a test of the program alone, VASP made r²SCAN+rVV10 single points on the same structures for 1099 steps of smaller fragments without spin. Its barriers differed from our DFT code's by a mean 0.004 eV (0.6% of their mean size), and by at most 0.03."], "outcome": "The top is a saddle that was converged on DFT's forces, with a negative curvature along its mode. DFT relaxations from its two sides gave the structures before and after it. Those could stop at 0.05 eV/Å, so either may be a shelf and no true minimum.", "top_above_the_reactants_eV": {"rev-vdW-DF2": 0.41, "r²SCAN+rVV10": 0.42, "optB88-vdW": 0.43, "RPBE": 0.44, "range": "0.03 eV, 7% of their mean size (0.02 eV without RPBE)"}, "reaction_energy_eV": {"rev-vdW-DF2": -0.2, "r²SCAN+rVV10": -0.2, "optB88-vdW": -0.21, "RPBE": -0.09, "range": "0.12 eV, 69% of their mean size (0.01 eV without RPBE)", "signs": "agree"}, "rates": {"about": "By transition-state theory, at kT/h over the highest in free energy of the top and the two sides, with no tunnelling, diffusion or count of equivalent paths. Where two fragments meet, a constant is per site, and is to be multiplied by both coverages. The adsorbate's atoms vibrate harmonically on a rigid slab, with imaginary modes and those under 50 cm⁻¹ raised to that, which understates the entropy of what is loosely bound.", "°C": [200, 300, 400], "forward": {"rev-vdW-DF2_zero_point_change_to_the_top_eV": -0.11, "rev-vdW-DF2_prefactor_over_the_top_at_300_°C_per_s": "7.3e+12", "log10_rate_constant_per_s": {"rev-vdW-DF2": [9.6, 10.3, 10.7], "r²SCAN+rVV10": [9.5, 10.2, 10.6], "optB88-vdW": [9.4, 10.1, 10.6], "RPBE": [9.3, 10.0, 10.5], "range": [0.3, 0.3, 0.2], "range_without_RPBE": [0.2, 0.2, 0.1]}}, "backward": {"rev-vdW-DF2_zero_point_change_to_the_top_eV": 0.04, "rev-vdW-DF2_prefactor_over_the_top_at_300_°C_per_s": "5.9e+12", "log10_rate_constant_per_s": {"rev-vdW-DF2": [5.9, 7.1, 8.0], "r²SCAN+rVV10": [5.7, 7.0, 7.9], "optB88-vdW": [5.6, 6.9, 7.7], "RPBE": [6.8, 7.9, 8.6], "range": [1.2, 1.0, 0.9], "range_without_RPBE": [0.3, 0.2, 0.3]}}}, "in_rev-vdW-DF2": {"apart": {"Rh(CH2CHCH2)2*": "Rh to 4 Rh; C to 2 Rh (×2); H to 1 Rh; C to 1 Rh (×2)", "Rh(CH2CHCH2)(CH2CHCH)*": "Rh to 4 Rh; C to 1 Rh (×5)", "H*": "H to 2 Rh"}, "along_the_path": {"before": {"eV_against_the_top_on_the_structures_mesh": -0.3, "parting_C10–H12_Å": 1.15, "bonded": "Rh to 4 Rh; C to 1 Rh (×3); C to 2 Rh; H to 1 Rh"}, "top": {"eV_against_the_top_on_the_structures_mesh": 0.0, "parting_C10–H12_Å": 1.61, "bonded": "Rh to 4 Rh; C to 1 Rh (×3); C to 2 Rh; H to 1 Rh"}, "after": {"eV_against_the_top_on_the_structures_mesh": -0.53, "parting_C10–H12_Å": 2.79, "bonded": "Rh to 4 Rh; C to 1 Rh (×3); C to 2 Rh; H to 2 Rh"}}, "at_the_top": {"bonds_to_the_slab_Å": {"Rh1–Rh(s)": [2.56, 2.58, 2.63, 2.65], "C2–Rh(s)": [2.19], "C5–Rh(s)": [2.19], "C7–Rh(s)": [2.1], "C10–Rh(s)": [2.06, 2.1], "H12–Rh(s)": [1.61]}, "own_bonds_Å": {"C2–C5": 1.43, "Rh1–C7": 2.42, "C5–C7": 1.48, "Rh1–H9": 1.91, "C7–H9": 1.15, "Rh1–C13": 2.23, "C10–C13": 1.47, "Rh1–C15": 2.14, "C13–C15": 1.41}, "bader_charge_e": -0.28, "bader_charges_e": {"Rh1": 0.17, "C2": -0.14, "C5": -0.07, "C7": -0.15, "C10": -0.2, "C13": -0.06, "C15": -0.12}, "work_function_eV": {"clean": 5.37, "with_it": 4.37}, "d_band_centre_of_the_bonded_atoms_when_clean_eV": -1.69, "largest_move_of_a_slab_atom_Å": 0.18, "wavenumbers_cm-1": "781i 63 78 106 131 137 160 179 198 261 317 350 367 392 393 399 471 493 589 658 703 707 823 870 881 892 900 908 929 969 1081 1101 1153 1175 1193 1195 1327 1338 1352 1407 1447 1876 2384 2864 2929 2979 3000 3002 3005 3079 3089", "structure_Å": "Rh1 0.00 0.00 1.79; C2 0.45 3.96 2.07; H3 -0.52 3.42 2.14; H4 0.44 4.96 2.50; C5 1.64 3.18 2.16; H6 2.55 3.68 2.53; C7 1.69 1.70 2.16; H8 2.65 1.30 2.50; H9 0.88 1.30 2.88; C10 -2.56 -1.58 1.72; H11 -2.48 -2.57 2.19; H12 -4.15 -1.39 1.78; C13 -2.04 -0.49 2.55; H14 -2.58 0.46 2.53; C15 -1.04 -0.67 3.54; H16 -0.67 -1.68 3.76; H17 -0.95 0.05 4.36; Rh(s) 1.52 1.32 0.11; Rh(s) 1.42 -1.40 0.04; Rh(s) -1.26 1.32 -0.01; Rh(s) -1.28 -1.48 0.10; Rh(s) 1.47 4.00 0.13; Rh(s) -3.98 -1.40 0.18"}}, "run_times": ["a search for a fragment's poses with the learned potential PET-MAD (97 atoms): 824 s on 16 vCPUs (Intel Xeon).", "a search for a step's saddles with the learned potential PET-MAD (97 atoms): 1,844 s on 16 vCPUs (Intel Xeon).", "rev-vdW-DF2 search for a saddle and its ends in our DFT code, with the learned potential PET-MAD choosing the steps, 2 runs (97 atoms): 908 to 1,249 s each on 16 vCPUs (AMD EPYC, Intel Xeon).", "rev-vdW-DF2 relaxation of a slab in our DFT code (80 atoms): 67 s on 16 vCPUs (Intel Xeon).", "rev-vdW-DF2 single point on a slab in our DFT code, with a search for lower electronic states, 3 runs (80 to 97 atoms): 36 to 509 s each on 16 vCPUs (AMD EPYC).", "r²SCAN+rVV10 single point on a slab in our DFT code, with a search for lower electronic states, 2 runs (80 to 97 atoms): 157 to 258 s each on 16 vCPUs (AMD EPYC).", "optB88-vdW single point on a slab in our DFT code, with a search for lower electronic states, 2 runs (80 to 97 atoms): 64 to 129 s each on 16 vCPUs (AMD EPYC, Intel Xeon).", "RPBE single point on a slab in our DFT code, with a search for lower electronic states, 2 runs (80 to 97 atoms): 59 to 153 s each on 16 vCPUs (AMD EPYC, Intel Xeon).", "searches for saddles and their ends with a learned potential, and not DFT (97 atoms): 24 s on one shared H100.", "rev-vdW-DF2 force constants of an adsorbate by finite differences in our DFT code, 3 runs (97 atoms): 602 to 2,159 s each on 16 vCPUs (AMD EPYC, Intel Xeon)."]}